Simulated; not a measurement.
{"formula": "Ba2Pd4GeSb3", "space_group": "P-4m2", "property": "optical response and colour of a metal", "method": {"name": "r²SCAN", "program": "dft", "known_error": "In our tests on 21 metals, its reflectance near 633 nm missed the measured one by 4 percentage points in the median, but by 19 to 28 in copper, TiN and AuAl₂, and in an earlier test by 38 in VN."}, "notes": ["The spectrum is that of independent particles, without local fields or spin–orbit coupling. The free electrons' damping isn't calculated, but taken as 0.1 eV. The transitions between bands are smeared by 0.1 eV, and their lifetimes, which would smooth peaks and dips, are left out.", "A reflectance is a flat surface's at normal incidence, and the colour is that of its mirror reflection in daylight. They and ε are means over polarisations. The film is free-standing and has that mean ε, and the sunlight is AM1.5G. The sphere is far smaller than the wavelength, and a value for a range is a mean over photon energy. The dip is the lowest clear local minimum from 390 to 750 nm, and its place is only rough.", "The lowest plasmon is taken as the first energy at which ε₁ rises through zero with an ε₂ under 2, or under 5 if that zero is sharp. The strongest peak of energy loss can lie far higher. Over 8 eV ε₁ often grazes zero, so the plasmon can be many eV wide, and another zero could have counted. Its energy hasn't been tested against measurement."], "structure": {"cell": {"a": 4.701, "c": 10.726}, "sites": [["Ba", "2g", 0, 0.5, 0.2516], ["Pd", "1a", 0, 0, 0], ["Pd", "1b", 0.5, 0.5, 0], ["Pd", "2g", 0, 0.5, 0.6172], ["Ge", "1c", 0.5, 0.5, 0.5], ["Sb", "1d", 0, 0, 0.5], ["Sb", "2g", 0, 0.5, 0.874]], "relaxed_in": "r²SCAN", "starting_structure": "a calculated one from the Alexandria database"}, "values": {"unscreened_plasma_energy_of_free_electrons_eV": 4.12, "least_unscreened_plasma_energy_over_polarisations_eV": 2.43, "polarisation_of_plasmon_and_onset": "across c", "lowest_plasmon_eV": 11.98, "interband_onset_eV": null, "reflectance_percent": {"450 nm": 23, "550 nm": 51, "633 nm": 60, "650 nm": 61}, "permittivity_at_633_nm": {"ε1": -6.4, "ε2": 8.6}, "dip_in_reflectance": {"wavelength_nm": 470, "reflectance_percent": 21}, "interband_ε2": {"0.5 eV": 72, "0.75 eV": 34, "1 eV": 25, "1.25 eV": 21, "1.5 eV": 13, "2 eV": 7.9, "3 eV": 6.5, "5 eV": 7.1}, "plasmonic_quality_−ε1/ε2_at_633_nm": 0.74, "colour_CIELAB": {"L*": 76, "a*": 3, "b*": 34, "C*": 34}, "sunlight_absorbed_by_an_opaque_piece_percent": 41, "daylight_through_a_10_nm_film_percent": 55, "width_of_hyperbolic_range_eV": 0.0, "absorption_of_a_small_sphere_in_water_um2_per_um3": {"400 to 700 nm": 29, "700 to 1350 nm": 7.0}, "mean_interband_ε2_from_800_to_2500_nm": 29}, "ground_state": {"method": "r²SCAN", "program": "dft", "energy_above_hull_meV_per_atom": 16, "magnetic_order": "none"}, "notes_on_the_results": {"notes": ["The free electrons' plasma energy is 4.12 eV (4.7 across c and 2.4 along c). The plasmon is given for light polarised across c, where the crystal conducts best. That polarisation's ε₁ first rises through zero at 2.52 eV, but with an ε₂ of 4.5 that is too damped to count as a plasmon. With such a loss a zero counts only if its width is under a fifth of its energy, and this one's width is 0.62 eV. The lowest zero that is sharp, or has little loss, is the plasmon at 11.98 eV. By axis, the lowest plasmons are: none under 8 eV (a zero at 2.52 eV is too damped) across c and 2.52 eV (a zero at 0.17 eV is too damped) along c.", "Up to 8 eV, the mean ε₂ of the transitions between bands has a local peak of 7.9 at 3.4 eV. For light polarised across c, the ε₂ of the transitions between bands is already over 1 at 0.3 eV, the lowest energy that is looked at, so no onset is given. A clear window, in which it stays under 1 just above the plasmon, is looked for only where the plasmon lies under 5 eV.", "At 633 nm, depending on the polarisation, it reflects 58% across c and 64% along c, a contrast of 6 points.", "Between 0.5 and 5 eV, a small sphere of it in water absorbs with its most prominent peak at 2.33 eV, where its cross-section for each volume is 52 μm² per μm³ and ε is −2.2 + 3.5i for the polarisation that absorbs most. The sphere's plasmon needs ε₁ near −3.5 and a small ε₂.", "From 6.48 eV to 6.80 eV, ε₁ is negative for one polarisation and positive for another, and that is the widest of several such stretches. But to count as hyperbolic it has to be larger in size than ε₂ in both, and no such range is 0.05 eV wide. Within that stretch it comes nearest at 6.54 eV, where ε is −0.26 + 5.3i across c and 0.24 + 4.5i along c."]}, "run_times": {"this_property": ["r²SCAN single point with independent-particle optics (10 atoms, 256 k-points, 128-point k-mesh for the optics, 175 bands, k·p interpolation between the k-points): 2.0 min on 4 vCPUs (AMD EPYC)."]}}